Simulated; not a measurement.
{"formula": "Ba2TiO4", "space_group": "P2_1/c", "property": "barrier to an ion's migration", "of": {"ion": "Ba", "charge": 2, "mechanism": "vacancy", "path": "the easiest"}, "method": {"name": "r²SCAN in a supercell, on paths from nudged elastic bands in the learned potential PET-MAD", "program": "The DFT code, with UPET 0.3.1 and ASE 3.30 for the paths", "known_error": "For doubly charged ions in crystals without moments we have compared only four barriers with measurements, which plain r²SCAN missed by 0.1 to 0.3 eV, three of them too low."}, "notes": ["The barrier is the least energy, above the lowest form of one isolated vacancy, at which the hops that were found join into an endless path. The energy to make the vacancy, its binding to other defects, and zero-point motion are left out.", "The supercell has 56 atoms and repeats every 9.8 Å, with the crystal's lattice held. The vacancy is made by removing Ba²⁺, against a uniform background charge, so no polaron goes with it.", "The potential's own figures and the size corrections come from structures that the learned potential PET-MAD relaxed and DFT didn't. The potential was trained on r²SCAN, and has no notion of charge.", "Each energy has its own size correction, for the strain between the defect and its periodic copies, which the potential finds in a cell of 224 atoms. By a sum over point charges, the charge's interaction with its copies makes the barrier too high by about 0.8 eV divided by the static permittivity, which wasn't calculated.", "An element's sites are numbered in the order in which the structure lists them.", "The search follows a limited number of forms and hops, and can miss a lower path.", "Fixed settings of the search for hops, unless a run says otherwise: BFGS relaxes the defect's forms to 0.015 eV/Å or for 150 steps, whichever comes first. Each hop is first relaxed halfway along, in up to 5 of the roomiest ways past the atoms in between. Only hops that may bear on a barrier, and a few more, get a band, by one of those ways. Another way gets one only if its middle lies below that band's top, so a lower way can be missed. A band starts with 5 to 9 images between its ends, and has springs of 1 eV/Å² and the improved tangent. FIRE moves it to 0.3 eV/Å or for 25 steps, and then, with its top image climbing and looser limits for the others, to 0.04 eV/Å or for 80 steps. A band that passes a resting place is split there. A top image that hasn't settled is then moved on its own, by BFGS. A hop is given up if its ends relax to other places, if over 0.12 eV/Å is left on its top image, or if an atom jumps over 2.2 Å between images. In a larger cell BFGS relaxes each form and saddle to 0.01 eV/Å or for 110 steps, with a saddle kept from moving along its unstable mode, or along its band if none is found. It counts as lost there if its fastest atom's distance to one of its 4 nearest neighbours changes by over 0.3 Å. Any band still running 120 minutes into the search is stopped, and so is any relaxation at 180 minutes.", "Fixed settings of the denser bands in PET-MAD: up to 12 hops that still have no saddle, and may decide the easiest path or the barrier that was asked for, get such bands from two starts, and keep the lower. Those have 7 to 35 images between their ends, whatever number the run has set, and springs of 5 eV/Å². FIRE moves them whole for up to 250 steps, and only then do their top images climb, by BFGS. They are given up 220 minutes into the search, and in this potential the search's other two limits on time are 180 minutes longer than usual.", "Fixed settings of DFT's correction of a hop: it takes up to 10 quasi-Newton steps, which start from the potential's force constants and move no atom over 0.2 Å. They end once the next is predicted to change the energy by under 0.02 eV, or 0.06 after the last that is allowed, and that change is added. A saddle whose first forces reach 0.15 eV/Å (rms) is also tested by a step off it, if any step is left.", "The remaining notes are on the crystal's structure and ground state.", "In a wide-gap oxide of Ti, V, Nb, Ta, Mo or W, the gap in r²SCAN is typically 0 to 15% below the measured edge of absorption, by our tests."], "structure": {"cell": {"a": 6.148, "b": 7.682, "c": 11.873, "beta": 117.45}, "sites": [["Ba", "4e", 0.0251, -0.0011, 0.3007], ["Ba", "4e", 0.3069, 0.1594, 0.0743], ["Ti", "4e", 0.3434, 0.72, 0.0828], ["O", "4e", 0.1424, 0.6755, 0.6375], ["O", "4e", 0.2591, 0.6813, 0.4281], ["O", "4e", 0.2791, 0.0091, 0.5655], ["O", "4e", 0.3336, 0.2397, 0.8116]], "relaxed_in": "r²SCAN", "starting_structure": "a measured one from the Crystallography Open Database"}, "values": {"barrier_eV": 1.62, "path_crosses_the_crystal": "along c", "hops_calculated_in_DFT": [{"between": "Ba2 and Ba1", "length_Å": 3.91, "saddle_above_the_lowest_form_eV": 1.47}, {"between": "Ba2 and Ba1", "length_Å": 4.0, "saddle_above_the_lowest_form_eV": 1.62}, {"between": "Ba2 and Ba1", "length_Å": 4.16, "saddle_above_the_lowest_form_eV": 1.63}, {"between": "Ba2 and Ba1", "length_Å": 4.5, "saddle_above_the_lowest_form_eV": 1.64}, {"between": "Ba2 and Ba1", "length_Å": 3.99, "saddle_above_the_lowest_form_eV": 1.69}, {"between": "Ba2 and Ba2", "length_Å": 4.15, "saddle_above_the_lowest_form_eV": 1.9}], "neighbours_of_the_moving_ion": {"at_the_limiting_saddle": "4 O at 2.46 to 2.83 Å and 3 Ti at 3.34 to 3.68 Å", "nearest_other_atom_there": "O at 3.48 Å", "nearest_O_there_had_they_not_moved": "1.85 to 3.26 Å", "nearest_O_when_it_is_on_its_lattice_site": "8 at 2.70 to 2.96 Å"}, "size_correction_in_the_barrier_eV": -0.02, "by_the_learned_potential_alone": {"barrier_eV": 1.59, "energies_along_the_limiting_hop_without_size_correction_eV": [0.0, 0.19, 0.63, 1.29, 1.62, 1.44, 1.16, 0.93, 0.81], "limiting_hop_bows_by_Å": 0.2}}, "ground_state": {"method": "r²SCAN", "program": "dft", "energy_above_hull_meV_per_atom": 0, "magnetic_order": "none"}, "notes_on_the_results": {"notes": ["As the potential relaxes it, without DFT, the vacancy is lowest at Ba2. It is 0.81 eV higher at Ba1.", "For the vacancy, DFT's energy is that of a structure which the potential relaxed and DFT didn't, since DFT's forces on it were already small.", "On the potential's vacancy and saddle, r²SCAN found forces of 0.06 eV/Å (rms). Relaxing the saddle in r²SCAN moved atoms by up to 0.06 Å. That took 1 step for the saddle.", "Of 14 candidate hops, the potential has a finished band for 8. The search dropped 4 of the 14 beforehand, for lying over about 5 eV halfway or for sliding to another resting place. With no correction for the cell's size, it has the limiting hop's top at 1.62 eV. The lowest hops that this calculation left to the potential are one from Ba2 to Ba1, of 4.13 Å, with its top at 2.22 eV; one from Ba2 to Ba2, of 4.31 Å, at 2.54 eV. Those with no finished band include one from Ba1 to Ba1, of 3.99 Å, whose roughly relaxed middle lies at 3.02 eV.", "By the potential alone, on structures that it relaxed and with its size corrections, joining hops into one network in the bc plane takes no more than its own easiest path.", "Joining hops into one network in all three directions takes 1.64 eV, by a calculation that rests partly on structures which only the potential relaxed.", "In the supercell the potential has 1.62 eV for the saddle that limits its own easiest path, and on the same structures, with no atom moved, a second potential, PET-OMat, has 1.56 eV."]}, "run_times": {"this_property": ["The learned potential PET-MAD, relaxations and nudged elastic bands for a vacancy's hops, then single points of the smaller cell in PET-OMat (55 atoms, at least 8 paths, minima and saddles relaxed again with 223 atoms): 8.0 min on 16 vCPUs (AMD EPYC).", "The learned potential PET-MAD, finite-difference Hessian to precondition DFT's steps, 7 runs (55 atoms): 43 to 54 s each on 4 vCPUs (AMD EPYC), summing to 5.6 min.", "r²SCAN single point, 13 runs (55 atoms, 1 k-point, charged cell): 15 to 22 s each on 4 vCPUs (AMD EPYC), summing to 4.1 min.", "Together these used 2.8 vCPU-hours."]}}